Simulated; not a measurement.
{"formula": "CaPd2Ag10", "space_group": "Fmmm", "property": "relaxed structure and formation energy", "method": {"name": "r²SCAN", "program": "dft", "known_error": "On alloys and other crystals with few anions or none in our tests, it missed measured formation enthalpies by 0.05 eV per atom and volumes by 1.5% on average. Its competing phases and elements may have used any of our builds. Put on one zero, their energies agreed within 0.13 meV per atom in nine of ten, but about one magnetic run in fifty ended in another state."}, "notes": ["A learned potential took the relaxation's first steps, and DFT finished it. No distortion of lower symmetry was looked for, except any that an order of spins or orbitals brings, so the crystal may be unstable against one.", "The hull is built from a list of measured and predicted phases of these elements, in the same method. Most of those were relaxed by a learned potential and then loosely by DFT, which in a few left the potential's cell as it was.", "In our tests the cohesive energies of 22 transition metals missed by 0.4 eV per atom on average, and a compound carries its elements' errors in proportion.", "The states at the Fermi level are averaged over about 0.1 eV.", "A label such as Ag1 counts that element's sites, in the structure's order.", "The formation energy is relative to fcc Ca, fcc Pd (ferromagnetic in r²SCAN, unlike the real metal; the moments lower that metal by about 10 meV per Pd atom) and fcc Ag.", "Our list of phases has no other structure of this formula, so none was compared."], "structure": {"cell": {"a": 5.449, "b": 13.143, "c": 13.438}, "sites": [["Ca", "4a", 0, 0, 0], ["Pd", "8e", 0.25, 0.25, 0], ["Ag", "8d", 0.25, 0, 0.25], ["Ag", "16m", 0, 0.1093, 0.3921], ["Ag", "16m", 0, 0.1781, 0.172]], "relaxed_in": "r²SCAN", "before_relaxation": {"source": "a calculated one from the Alexandria database", "space_group": "Fmmm", "cell": {"a": 5.499, "b": 13.31, "c": 13.587}, "sites": [["Ca", "4a", 0, 0, 0], ["Pd", "8e", 0.25, 0.25, 0], ["Ag", "8d", 0.25, 0, 0.25], ["Ag", "16m", 0, 0.109, 0.3925], ["Ag", "16m", 0, 0.178, 0.1715]]}}, "values": {"formation_energy_eV_per_atom": -0.109, "energy_above_hull_meV_per_atom": 56, "cohesive_energy_eV_per_atom": 3.11, "band_gap_eV": 0.0, "states_at_fermi_level_per_eV_per_atom": 0.3, "unenhanced_sommerfeld_coefficient_mJ_per_K2_per_mol_of_atoms": 0.71, "density_g_per_cm3": 9.19, "volume_Å3_per_atom": 18.51, "magnetic_order": "none", "dimensions_of_bonding": 3, "is_polar": false, "nearest_neighbours_Å": {"Ag–Ag": 2.72, "Pd–Ag": 2.72, "Ca–Ag": 3.29}, "neighbours": {"Ca": "16 Ag (4 at 3.29, 8 at 3.40 and 4 at 3.63 Å) and 4 Pd at 3.56 Å", "Pd": "8 Ag (4 at 2.72 and 4 at 2.84 Å), 2 Pd at 2.72 Å and 2 Ca at 3.56 Å [icosahedron]", "Ag1": "10 Ag (2 at 2.72, 4 at 2.75 and 4 at 2.90 Å) and 2 Ca at 3.63 Å [icosahedron]", "Ag2": "2 Pd at 2.72 Å, 8 Ag at 2.75 to 3.09 Å and 2 Ca at 3.40 Å [distorted icosahedron]", "Ag3": "11 Ag at 2.82 to 3.44 Å, 2 Pd at 2.84 Å and 1 Ca at 3.29 Å"}, "lowest_mixture_of_other_formulas": [{"formula": "Ag", "share_of_atoms": 0.769}, {"formula": "CaPd2", "space_group": "Fd-3m", "share_of_atoms": 0.231, "formation_energy_eV_per_atom": -0.716, "structure_is_from": "the Materials Project"}], "energy_above_that_mixture_meV_per_atom": 56}, "notes_on_the_results": {"notes": ["No lower state came from starting with parallel or opposed spins."]}, "run_times": {"relaxation_and_ground_state": ["The learned potential PET-MAD, first guess at the structure, which DFT may not use (13 atoms): 19 s on 4 vCPUs (AMD EPYC).", "r²SCAN single point, 3 runs (13 atoms): from 32 s (160 k-points, light settings) to 39 s (192 k-points, light settings) on 4 vCPUs (Intel Xeon), summing to 1.7 min.", "r²SCAN single point, 9 runs: from 6 s (13 atoms, 160 k-points, spin-polarised, light settings) to 2.8 min (26 atoms, 96 k-points, spin-polarised, light settings) on 16 vCPUs, summing to 5.2 min.", "r²SCAN relaxation, 2 runs (13 atoms): 23 s (160 k-points, 5 steps) and 40 s (384 k-points, 4 steps) on 16 vCPUs (Intel Xeon).", "r²SCAN single point with band energies (13 atoms, 180 k-points, bands at 160 k-points): 14 s on 16 vCPUs (AMD EPYC).", "Together these used 1.9 vCPU-hours."]}}